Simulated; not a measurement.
{"formula": "OsCl4", "space_group": "Cmmm", "property": "orbital make-up of the electronic states", "method": {"name": "r²SCAN+rVV10, with Löwdin's projections of the states", "program": "our DFT code", "known_error": "In our tests on 61 crystals, our DFT code and VASP agreed within 0.05 eV on a centre and 1 point on a share nine times in ten, but another choice of orbitals often changes a share by 10 to 60% of itself, and typically moves a centre by 0.1 eV, or by 0.3 for an early metal's d and 0.7 for a metal's p."}, "notes": ["Our DFT code projects the states on free atoms' orbitals, made orthogonal by Löwdin's method, and our own script averages over energy, so counts and shares are approximate.", "A shell's centre is the mean energy of the middle 80% of its filled states, over all its element's atoms, and its marks are the means around their 10% and 90% points. Its count includes its share of the bonds, so a formally empty shell has one too.", "Energies are from the valence-band top, and states are counted down to −12 eV, or −17 for Cl 3p. A shell may have gaps between its marks, so its centre is a mean and needn't be a level. Weight in a distant band can pull a mark far out, and the centre too.", "The shares of the highest filled and the lowest empty state are means over any states that are degenerate with them. Those within 0.3 eV can differ, since a flatter band nearby can outweigh that state.", "The rest of the states lies in shells that aren't named, such as most elements' outer s, or in no orbital, as between the atoms. Most metals' empty p shells aren't projected on, so their neighbours' counts and shares take in part of that weight.", "These states are calculated without spin–orbit coupling, which would split Os 5d.", "The remaining notes are on the crystal's structure and ground state.", "Without a U, the gap in r²SCAN+rVV10 of a compound with moments on an open d shell can be several times too narrow.", "The magnetic orders were compared without spin–orbit coupling, which is strong on Os, and can change which is lowest.", "r²SCAN+rVV10 can choose the wrong magnetic order, or give one to a crystal that really has none."], "caution": "The crystal's structure or ground state is in some doubt; see the notes after the results.", "values": {"filled_shells": {"Os 5d": {"electrons_per_atom": 6.1, "centre_eV": -2.96, "lower_mark_eV": -5.7, "upper_mark_eV": -0.3}, "Cl 3p": {"electrons_per_atom": 5.3, "centre_eV": -3.17, "lower_mark_eV": -5.6, "upper_mark_eV": -1.1}}, "shares_within_0.3_eV_of_the_valence_band_top_percent": {"Os 5d": 54, "Cl 3p": 44, "the rest": 1}, "shares_within_0.3_eV_of_the_conduction_band_bottom_percent": {"Os 5d": 64, "Cl 3p": 35, "the rest": 2}, "shares_of_the_highest_filled_state_percent": {"Os 5d": 68, "Cl 3p": 31, "the rest": 1}, "shares_of_the_lowest_empty_state_percent": {"Os 5d": 63, "Cl 3p": 35, "the rest": 2}}, "structure": {"cell": {"a": 7.949, "b": 8.169, "c": 3.585}, "sites": [["Os", "2a", 0, 0, 0], ["Cl", "4g", 0.2846, 0, 0], ["Cl", "4j", 0, 0.1911, 0.5]], "relaxed_in": "r²SCAN+rVV10", "starting_structure": "a calculated one from the Materials Project"}, "ground_state": {"method": "r²SCAN+rVV10", "program": "our DFT code", "energy_above_hull_meV_per_atom": 0, "magnetic_order": "antiferromagnetic"}, "notes_on_the_results": {"notes": ["The remaining notes are on the crystal's structure and ground state.", "Learned potentials relaxed some other structures of this formula and put them higher, and DFT didn't calculate them, so one may still be lower.", "By the formula's charges, its Os has four 5d electrons, and in an octahedron spin–orbit coupling usually leaves such an ion with no moment (J = 0). So the real crystal may well have no moments on Os, and no order of them. In our tests K₂OsBr₆ and Ba₂YIrO₆ kept their moments even with the coupling, though both are really non-magnetic (Warzanowski et al., doi:10.1103/PhysRevB.108.125120, 2023; and Hammerath et al., arXiv:1707.06027, 2017)."]}, "run_times": {"this_property": ["Our DFT code, r²SCAN+rVV10 single point with density of states (10 atoms, 128 k-points, 784-point k-mesh for the density of states, spin-polarised): 22 s on 16 vCPUs (AMD EPYC)."]}}